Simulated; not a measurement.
{"step": "Ru(CH3CH)Cp(CO)2* → RuCp(CO)2* + CH3CH*", "abbreviations": {"Cp": "cyclopentadienyl, C5H5"}, "face": "Ru(10-11)", "about": "Part of a network of reactions for the thermal atomic layer deposition of Ru on itself. The slab was cut from the crystal at rev-vdW-DF2's lattice (a = 2.711, c = 4.276 Å), and is 6.5 Å thick, with its lowest 50% of atoms held. In rev-vdW-DF2 its surface energy is 10% above that of the lowest face that was tried, (0001). In rev-vdW-DF2's tests of this slab with Cl, CO and an adatom, a finer k-mesh than the energies' moved an energy of adsorption by up to 0.02 eV (1.0%), a wider cell (where the site was the same) by 0.008 eV (0.4%), and more held layers by 0.09 eV (4.8%), where the percentages are of those energies' mean size.", "method": "Plane-wave PAW DFT in our DFT code. rev-vdW-DF2 made the structures and vibrations, from starts that learned potentials proposed, and r²SCAN+rVV10, optB88-vdW and RPBE are single points on those structures. optB88-vdW is close kin to rev-vdW-DF2, so their agreement shows little, and RPBE has no dispersion, so it binds large fragments too weakly. A star marks what is adsorbed. Each fragment is alone in its cell on a clean face, where a film that grows is crowded and rough. Energies are electronic, with no zero-point energy unless they say so. The slab is Ru96, with its lowest 48 atoms held, in a cell of 1.59 nm² by 25 Å, with a dipole correction. Its k-mesh is 2×2 shifted for structures and 2×2 shifted for energies, which are extrapolated from a Gaussian smearing of 0.2 eV. Each energy had a search for lower electronic states. rev-vdW-DF2's also tested for a magnet, and the other methods have spin only where it found one. Wavenumbers are with the slab held still, so by the reduced mass the stretch of a bond to one of its atoms is too low, by up to about half where that atom is much the lighter. Reactants and products are each at their lowest found, and apart, from runs that aren't among those timed here. Atoms count as bonded within 1.22 times the sum of their covalent radii plus 0.1 Å, and hollows of different stacking aren't told apart.", "search": "The learned potential PET-MAD began 18 scans and 40 guesses with the bonds half made, and refined the lowest, which it also tried at 24 other places. Another learned potential climbed from 32 copies of the lowest tops. A second search began from a low pose of Ru(CH3CH)Cp(CO)2* that DFT had relaxed. DFT tried 6 of the lowest paths, and a lower one may exist. Moves between sites and conformers are taken to be faster than the step. One calculator jumped between all these structures, which is the likely cause of any warning on its trajectory's energy.", "known_errors": ["Against 15 barriers of small molecules on Ru, Rh, Ir and NiAl, derived from measurements (three are those of functionals that match molecular beams, one of them RPBE), the mean absolute error was 0.41 eV (46% of the mean size) in rev-vdW-DF2, 0.50 (55%) in r²SCAN+rVV10, 0.35 (39%) in optB88-vdW and 0.16 (18%) in RPBE. On average rev-vdW-DF2 put the 7 from the gas 0.56 eV (77%) too low, the 5 splittings on the surface 0.29 eV (31%) too low and the 3 recombinations 0.28 eV (22%) too high. In rev-vdW-DF2, 29 differences between them of over 0.2 eV (0.87 on average) were 58% off, and 86% had the right sign. So rev-vdW-DF2 missed our pass mark (0.2 eV and 25%, with differences under 50% off and 85% right in sign). RPBE met it. Trends between faces are barely tested. No measured case had a halogen, a precursor or a large ligand, or was on Mo or a silicide.", "In all 26 whole reactions that were checked against tabulated enthalpies (of metal halides, carbonyls and RuO₄), all four methods put the way from the gaseous precursor to the film too far uphill, by a mean 1.6 to 1.9 eV a molecule (47% to 57% of the mean size). Their spread doesn't show this error, and how it's shared among the steps is unknown.", "A random 162 steps were searched again on PET-MAD alone, about three times as hard and from another seed. In rev-vdW-DF2 its top was over 0.1 eV lower (about 14% of a typical barrier) in 24, and that much higher in 11. Only 10 of the lower ones were converged saddles that lead to the products, and those were at most 0.5 eV lower.", "As a test of the program alone, VASP made r²SCAN+rVV10 single points on the same structures for 1099 steps of smaller fragments without spin. Its barriers differed from our DFT code's by a mean 0.004 eV (0.6% of their mean size), and by at most 0.03."], "outcome": "The top is a saddle that was converged on DFT's forces, with a negative curvature along its mode. DFT relaxations from its two sides gave the structures before and after it. Those could stop at 0.05 eV/Å, so either may be a shelf and no true minimum.", "top_above_the_reactants_eV": {"rev-vdW-DF2": 0.23, "r²SCAN+rVV10": 0.23, "optB88-vdW": 0.24, "RPBE": 0.23, "range": "0.01 eV, 4% of their mean size (0.01 eV without RPBE)"}, "reaction_energy_eV": {"rev-vdW-DF2": -0.66, "r²SCAN+rVV10": -0.78, "optB88-vdW": -0.51, "RPBE": -0.9, "range": "0.39 eV, 55% of their mean size (0.27 eV without RPBE)", "signs": "agree"}, "rates": {"about": "By transition-state theory, at kT/h over the highest in free energy of the top and the two sides, with no tunnelling, diffusion or count of equivalent paths. Where two fragments meet, a constant is per site, and is to be multiplied by both coverages. The adsorbate's atoms vibrate harmonically on a rigid slab, with imaginary modes and those under 50 cm⁻¹ raised to that, which understates the entropy of what is loosely bound.", "°C": [200, 300, 400], "forward": {"rev-vdW-DF2_zero_point_change_to_the_top_eV": -0.06, "rev-vdW-DF2_prefactor_over_the_top_at_300_°C_per_s": "1.4e+13", "log10_rate_constant_per_s": {"rev-vdW-DF2": [11.3, 11.7, 11.9], "r²SCAN+rVV10": [11.2, 11.6, 11.9], "optB88-vdW": [11.2, 11.6, 11.8], "RPBE": [11.3, 11.7, 11.9], "range": [0.1, 0.1, 0.1], "range_without_RPBE": [0.1, 0.1, 0.1]}}, "backward": {"rev-vdW-DF2_zero_point_change_to_the_top_eV": -0.06, "rev-vdW-DF2_prefactor_over_the_top_at_300_°C_per_s": "4.7e+13", "log10_rate_constant_per_s": {"rev-vdW-DF2": [4.8, 6.4, 7.5], "r²SCAN+rVV10": [3.4, 5.3, 6.6], "optB88-vdW": [6.3, 7.6, 8.6], "RPBE": [2.2, 4.2, 5.7], "range": [4.1, 3.4, 2.9], "range_without_RPBE": [2.9, 2.3, 2.0]}}}, "in_rev-vdW-DF2": {"apart": {"Ru(CH3CH)Cp(CO)2*": "Ru to 4 Ru; C to 1 Ru (×7); O to 1 Ru", "RuCp(CO)2*": "Ru to 4 Ru; C to 2 Ru; O to 2 Ru; C to 3 Ru; O to 1 Ru", "CH3CH*": "C to 3 Ru; H to 1 Ru"}, "along_the_path": {"before": {"eV_against_the_top_on_the_structures_mesh": -0.22, "parting_Ru1–C12_Å": 2.2, "bonded": "Ru to 4 Ru; C to 1 Ru (×7); O to 1 Ru"}, "top": {"eV_against_the_top_on_the_structures_mesh": 0.0, "parting_Ru1–C12_Å": 2.78, "bonded": "Ru to 4 Ru; C to 1 Ru (×6); C to 2 Ru; O to 1 Ru"}, "after": {"eV_against_the_top_on_the_structures_mesh": -0.74, "parting_Ru1–C12_Å": 3.63, "bonded": "Ru to 4 Ru; C to 1 Ru (×5); C to 3 Ru; H to 1 Ru; C to 2 Ru; O to 1 Ru"}}, "at_the_top": {"bonds_to_the_slab_Å": {"Ru1–Ru(s)": [2.6, 2.71, 2.78, 2.78], "C2–Ru(s)": [2.16], "C4–Ru(s)": [2.38], "C6–Ru(s)": [2.13], "C8–Ru(s)": [2.32], "C10–Ru(s)": [2.22], "C12–Ru(s)": [1.99, 2.46], "C18–Ru(s)": [2.01], "O19–Ru(s)": [2.35]}, "own_bonds_Å": {"C2–C4": 1.46, "Ru1–C6": 2.48, "C4–C6": 1.46, "Ru1–H7": 2.01, "C6–H7": 1.14, "C6–C8": 1.48, "C2–C10": 1.48, "C8–C10": 1.43, "C12–C14": 1.51, "Ru1–C18": 1.96, "C18–O19": 1.24, "Ru1–C20": 1.88, "C20–O21": 1.16}, "bader_charge_e": -1.06, "bader_charges_e": {"Ru1": 0.45, "C2": -0.12, "C4": -0.13, "C6": -0.18, "C8": -0.11, "C10": -0.12, "C12": -0.38, "C14": 0.02, "C18": 0.54, "O19": -1.1, "C20": 0.86, "O21": -1.12}, "work_function_eV": {"clean": 5.2, "with_it": 4.81}, "d_band_centre_of_the_bonded_atoms_when_clean_eV": -1.38, "largest_move_of_a_slab_atom_Å": 0.12, "wavenumbers_cm-1": "139i 47 53 73 76 96 103 117 131 149 163 171 187 228 231 277 286 364 382 416 436 444 480 483 554 574 586 648 734 743 745 762 831 857 875 905 918 935 959 987 1022 1022 1078 1175 1193 1235 1261 1312 1329 1333 1406 1414 1475 1931 2479 2878 2896 2949 2980 3036 3061 3086 3105", "structure_Å": "Ru1 0.00 0.00 1.79; C2 -4.76 0.15 1.90; H3 -5.64 0.65 2.33; C4 -3.45 0.77 1.97; H5 -3.30 1.82 2.25; C6 -2.43 -0.25 2.18; H7 -1.63 -0.06 2.97; C8 -3.15 -1.54 2.19; H9 -2.69 -2.45 2.59; C10 -4.56 -1.30 2.09; H11 -5.32 -1.95 2.53; C12 0.27 2.77 1.81; H13 1.34 2.64 2.07; C14 -0.51 3.44 2.91; H15 -0.43 2.85 3.84; H16 -1.57 3.57 2.66; H17 -0.09 4.44 3.14; C18 0.24 -1.94 1.62; O19 0.59 -3.02 2.12; C20 1.40 0.17 3.02; O21 2.29 0.26 3.77; Ru(s) -0.19 -1.68 -0.33; Ru(s) 1.55 0.44 -0.25; Ru(s) -0.48 2.13 0.08; Ru(s) -2.20 0.03 0.08; Ru(s) -4.86 0.41 -0.24; Ru(s) -3.98 -2.11 0.10; Ru(s) 1.23 4.21 0.06; Ru(s) 0.65 -4.17 0.07"}}, "notes": ["Whatever has over nine atoms other than H is in a wider cell than the rest. Each energy is taken against its own cell's clean slab."], "doubts": ["Some of these results are doubtful; see the notes after them."], "notes_on_the_results": {"doubts": ["Ru(CH3CH)Cp(CO)2* has a ring that lies on the slab, and holds its Ru by only one carbon, so it's well on the way to splitting."]}, "run_times": ["a search for a fragment's poses with the learned potential PET-MAD (117 atoms): 1,061 s on 16 vCPUs (AMD EPYC).", "a search for a step's saddles with the learned potential PET-MAD, 2 runs (117 atoms): 1,685 to 2,163 s each on 16 vCPUs (AMD EPYC, Intel Xeon).", "rev-vdW-DF2 search for a saddle and its ends in our DFT code, with the learned potential PET-MAD choosing the steps, 3 runs (117 atoms): 1,135 to 3,064 s each on 16 vCPUs (AMD EPYC, Intel Xeon).", "rev-vdW-DF2 relaxation of a slab in our DFT code (96 atoms): 107 s on 16 vCPUs (Intel Xeon).", "rev-vdW-DF2 single point on a slab in our DFT code, with a search for lower electronic states, 3 runs (96 to 117 atoms): 45 to 721 s each on 16 vCPUs (AMD EPYC, Intel Xeon).", "r²SCAN+rVV10 single point on a slab in our DFT code, with a search for lower electronic states, 2 runs (96 to 117 atoms): 422 to 442 s each on 16 vCPUs (Intel Xeon).", "optB88-vdW single point on a slab in our DFT code, with a search for lower electronic states, 2 runs (96 to 117 atoms): 58 to 115 s each on 16 vCPUs (AMD EPYC).", "RPBE single point on a slab in our DFT code, with a search for lower electronic states, 2 runs (96 to 117 atoms): 39 to 116 s each on 16 vCPUs (AMD EPYC, Intel Xeon).", "searches for saddles and their ends with a learned potential, and not DFT (117 atoms): 32 s on one shared H100.", "rev-vdW-DF2 force constants of an adsorbate by finite differences in our DFT code, 4 runs (117 atoms): 1,344 to 3,547 s each on 16 vCPUs (AMD EPYC, Intel Xeon)."]}